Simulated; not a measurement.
{"formula": "WSb3(PO4)6", "space_group": "R3", "property": "magnetic ground state among collinear orders", "method": {"name": "r²SCAN+U (U = 3 eV on W)", "program": "dft", "known_error": "On oxides and halides with a U in our tests, it told rightly whether a magnet has a net moment or is an antiferromagnet in 158 of 184, missed measured ordered moments by 0.3 μB on average, and gave an order to 10 of 11 that really have none. Its competing phases and elements may have used any of our builds. Put on one zero, their energies agreed within 0.13 meV per atom in nine of ten, but about one magnetic run in fifty ended in another state."}, "notes": ["The moments are spins alone, and a site's is that within a sphere whose radius is about 0.4 of its atom's shortest bond.", "A label such as Sb2 counts that element's sites, in the structure's order.", "The values with spin–orbit coupling rest on a further run, with no atom moved and the spins started along c. All the others leave it out."], "caution": "Some of these results are doubtful; see the notes after them.", "values": {"magnetic_order": "ferromagnetic", "kind_of_order_is_decided_in_this_method": false, "net_moment_μB_per_formula_unit": 1.0, "magnetisation_T": 0.024, "site_moments_μB": {"Sb2": 0.16, "O4": 0.09, "O8": 0.06}, "with_spin_orbit": {"sizes_of_spin_moments_μB": {"Sb": {"from": 0.0, "to": 0.16}}, "net_spin_moment_μB_per_formula_unit": 1.0}, "without_it_on_the_same_k_points": {"sizes_of_spin_moments_μB": {"Sb": {"from": 0.0, "to": 0.16}}, "net_spin_moment_μB_per_formula_unit": 1.0}, "list_of_orders": [{"order": "spins opposed in 2/3 of the Sb2–Sb2 pairs at 8.55 Å and 2/3 at 9.07 Å", "energy_meV_per_magnetic_atom": -0.2}, {"order": "spins opposed in 2/3 of the Sb2–Sb2 pairs at 8.55 Å and 1/3 at 9.07 Å", "energy_meV_per_magnetic_atom": -0.1}, {"order": "spins opposed in none of the Sb2–Sb2 pairs at 8.55 Å and all at 9.07 Å", "energy_meV_per_magnetic_atom": 0.0}, {"order": "parallel spins", "energy_meV_per_magnetic_atom": 0}]}, "structure": {"cell": {"a": 8.547, "c": 22.842}, "sites": [["W", "3a", 0, 0, 0.0037], ["Sb", "3a", 0, 0, 0.2113], ["Sb", "3a", 0, 0, 0.497], ["Sb", "3a", 0, 0, 0.7106], ["P", "9b", 0.013, 0.2836, 0.1068], ["P", "9b", 0.0391, 0.6699, 0.2692], ["O", "9b", 0.0506, 0.2092, 0.1634], ["O", "9b", 0.1017, 0.2537, 0.7672], ["O", "9b", 0.0675, 0.203, 0.0539], ["O", "9b", 0.0488, 0.8076, 0.5455], ["O", "9b", 0.1828, 0.7504, 0.3155], ["O", "9b", 0.1717, 0.7125, 0.9263], ["O", "9b", 0.1789, 0.7174, 0.6255], ["O", "9b", 0.1458, 0.4864, 0.1062]], "relaxed_in": "r²SCAN+U (U = 3 eV on W)", "starting_structure": "a calculated one from the Materials Project"}, "ground_state": {"method": "r²SCAN+U", "program": "dft", "energy_above_hull_meV_per_atom": 45}, "notes_on_the_results": {"notes": ["By their coarse meshes of k-points, the list's energies can be several meV off.", "The crystal's relaxation moved far from the starting structure.", "Started from a learned potential's guess instead, DFT relaxes the crystal into another form, with space group P1 and 13.77 Å³ per atom, which is 23 meV per atom lower, and which the energy above the hull doesn't count. That form is ferromagnetic, with moments of up to 0.45 μB within atomic spheres.", "The magnetic order is undecided, since the lowest states are too close to rank with confidence. One of them has opposed spins and no net moment, and the values are for another. The spins lie 8.5 Å or more apart and hardly couple, so they would be paramagnetic at all but the lowest temperatures.", "No state is clearly lower than this one, of those found from five collinear starts. The list's distances and energies, per magnetic atom, are from rougher runs with fewer k-points, on the structure relaxed from parallel spins. With the full k-points, and relaxed only where that promised a gain, the best other state lies 0.2 meV per magnetic atom lower. That is so slight that parallel spins are shown by convention. The gap depends on the order: in r²SCAN+U and on the same k-points, another state, with opposed spins and no net moment, has a gap that is 0.07 eV wider. The list leaves out the state without moments, which lies at +36. The atoms that count as magnetic here are 1/3 of the Sb and 1/8 of the O.", "Where a spin is spread over several atoms, as here, the gap in r²SCAN+U was mostly from a tenth to nearly all of HSE06's in our tests."]}}